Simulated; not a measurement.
{"formula": "Ti2Ta2C3", "space_group": "C2/m", "property": "orbital make-up of the electronic states", "method": {"name": "r²SCAN, with Löwdin's projections of the states", "program": "our DFT code", "known_error": "In our tests on 61 crystals, our DFT code and VASP agreed within 0.05 eV on a centre and 1 point on a share nine times in ten, but another choice of orbitals often changes a share by 10 to 60% of itself, and typically moves a centre by 0.1 eV, or by 0.3 for an early metal's d and 0.7 for a metal's p."}, "notes": ["Our DFT code projects the states on free atoms' orbitals, made orthogonal by Löwdin's method, and our own script averages over energy, so counts and shares are approximate.", "A shell's centre is the mean energy of the middle 80% of its filled states, over all its element's atoms, and its marks are the means around their 10% and 90% points. Its count includes its share of the bonds, so a formally empty shell has one too.", "Energies are from the Fermi level, and states are counted down to −17 eV. A shell may have gaps between its marks, so its centre is a mean and needn't be a level. Weight in a distant band can pull a mark far out, and the centre too.", "Densities of states are of both spins, and are converged to about 5%, except beside narrow peaks and in dips. Those at the Fermi level are averaged over about 0.1 eV, so beside a steep edge they take in its tail.", "The rest of the states lies in shells that aren't named, such as most elements' outer s, or in no orbital, as between the atoms. Most metals' empty p shells aren't projected on, so their neighbours' counts and shares take in part of that weight.", "These states are calculated without spin–orbit coupling, which would split Ta 5d."], "values": {"filled_shells": {"Ti 3d": {"electrons_per_atom": 2.8, "centre_eV": -3.0, "lower_mark_eV": null, "upper_mark_eV": -0.6}, "Ta 5d": {"electrons_per_atom": 3.8, "centre_eV": null, "lower_mark_eV": null, "upper_mark_eV": -0.7}, "C 2p": {"electrons_per_atom": 3.3, "centre_eV": -4.1, "lower_mark_eV": -6.0, "upper_mark_eV": -2.3}}, "states_at_the_fermi_level_per_eV_per_atom": 0.29, "mean_states_per_eV_per_atom_in_ranges_from_the_fermi_level": {"−1.5 to 0 eV": 0.33, "−0.3 to 0 eV": 0.33, "0 to 0.3 eV": 0.35, "0 to 1.5 eV": 0.37}, "shares_at_the_fermi_level_percent": {"Ta 5d": 50, "Ti 3d": 37, "C 2p": 9, "the rest": 4}, "states_at_the_fermi_level_per_eV_per_atom_of_its_element": {"Ti 3d": 0.38, "Ta 5d": 0.51, "C 2p": 0.064}}, "structure": {"cell": {"a": 10.176, "b": 3.112, "c": 5.352, "beta": 99.86}, "sites": [["Ti", "4i", 0.3739, 0, 0.1131], ["Ta", "4i", 0.1303, 0, 0.366], ["C", "2a", 0, 0, 0], ["C", "4i", 0.2509, 0, 0.7519]], "relaxed_in": "r²SCAN", "starting_structure": "a calculated one from the Alexandria database"}, "ground_state": {"method": "r²SCAN", "program": "our DFT code", "energy_above_hull_meV_per_atom": 50, "magnetic_order": "none"}, "notes_on_the_results": {"notes": ["Part of Ta 5d lies far down, among the s bands, which pull its lower mark down to −9.0 eV, and can pull its centre too, which comes out at −3.53 eV, so neither is given as a value.", "Part of Ti 3d lies far down, among the s bands, which pull its lower mark down to −7.8 eV, so that isn't given as a value.", "Within 1.5 eV of the Fermi level the density of states, per eV and atom and averaged over about 0.1 eV, is highest (0.54) at the upper end of that range. Within 1.5 eV of the Fermi level it is lowest (0.26) at the lower end of that range.", "The remaining notes are on the crystal's structure and ground state.", "Another structure of this formula, one from Alexandria in space group C2/m too but with its atoms arranged differently, lies 29 meV per atom below the crystal."]}, "run_times": {"this_property": ["Our DFT code, r²SCAN single point with density of states (7 atoms, 1,008 k-points, 6,292-point k-mesh for the density of states): 36 s on 16 vCPUs (AMD EPYC)."]}}